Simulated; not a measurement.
{"formula": "V5FeIr4", "space_group": "P4/mmm", "property": "a calculation that gave no result", "of": {"calculation": "the spins' linear response", "settings": {"transition": "Curie", "functional": "r2SCAN"}}, "method": {"name": "the spins' linear response, for the crystal as relaxed in r²SCAN", "program": "dft"}, "notes": ["The remaining notes are on the crystal's structure and ground state.", "r²SCAN puts the magnetic metals Cr, Fe and Co too low in energy beside many of their compounds, so one that has been made can seem unstable, most of all where that element is among its competing phases.", "r²SCAN can give a metal moments that are too large, or that the real one lacks, and can choose the wrong order."], "caution": "The crystal's structure or ground state is in some doubt; see the notes after the results.", "structure": {"cell": {"a": 2.771, "c": 17.418}, "sites": [["V", "1a", 0, 0, 0], ["V", "2g", 0, 0, 0.2069], ["V", "2g", 0, 0, 0.4118], ["Fe", "1d", 0.5, 0.5, 0.5], ["Ir", "2h", 0.5, 0.5, 0.1021], ["Ir", "2h", 0.5, 0.5, 0.3123]], "relaxed_in": "r²SCAN", "starting_structure": "a calculated one from the Alexandria database"}, "ground_state": {"method": "r²SCAN", "program": "dft", "energy_above_hull_meV_per_atom": 107, "magnetic_order": "ferrimagnetic", "kind_of_order_is_decided_in_this_method": false}, "notes_on_the_results": {"notes": ["The calculation in r²SCAN gave no ordering temperature. The response couldn't be completed, as happens where a moment dies on the finer mesh or the state is unstable, so there are no values.", "The remaining notes are on the crystal's structure and ground state.", "The magnetic order is undecided, since the lowest states are too close to rank with confidence."]}, "run_times": {"this_calculation": ["r²SCAN single point (10 atoms, 98 k-points, spin-polarised, light settings): 10 s on 4 vCPUs (Intel Xeon).", "r²SCAN single point with exchange couplings, stopped by an error (10 atoms, 648 k-points, spin-polarised): 2.9 min on 16 vCPUs (AMD EPYC).", "Together these used 48 vCPU-minutes."]}}